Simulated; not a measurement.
{"formula": "K2NiAs2", "space_group": "Cmcm", "property": "electric field gradients and quadrupole couplings", "method": {"name": "r²SCAN+rVV10", "program": "our DFT code", "known_error": "In our tests on 74 crystals, 83 quadrupole couplings of various elements lay typically 10% from the measured ones, and within 25% four times in five, though small ones can be far off."}, "notes": ["The gradients are for atoms at rest. Vzz is the tensor's principal value of largest size. A coupling is the size of eQVzz/h, for the isotope's tabulated quadrupole moment Q (Stone, IAEA, INDC(NDS)-0833, 2021). A site's number counts its element's sites in the structure's order.", "The gradient at Ni is less sure than the known error says. In our repeats of gradients over 0.3 × 10²¹ V/m² that passed our other checks, our DFT code's and VASP's sizes differed by over a quarter at 17 of 48 sites of Ni and 12 of 44 of Ir, against 4% of all others."], "caution": "The crystal's structure or ground state is in some doubt; see the notes after the results.", "values": {"sites": {"K1": {"Vzz_1e21_V_per_m2": 1.87, "asymmetry": 0.49, "isotope": "39K", "quadrupole_coupling_size_MHz": 2.73, "highest_NQR_line_MHz": 1.42}, "K2": {"Vzz_1e21_V_per_m2": 1.68, "asymmetry": 0.56, "isotope": "39K", "quadrupole_coupling_size_MHz": 2.44, "highest_NQR_line_MHz": 1.28}, "Ni": {"Vzz_1e21_V_per_m2": -6.47, "asymmetry": 0.02, "isotope": "61Ni", "quadrupole_coupling_size_MHz": 25.4, "highest_NQR_line_MHz": 12.7}, "As": {"Vzz_1e21_V_per_m2": 18.6, "asymmetry": 0.05, "Vzz_axis": "at 73° to its shortest bond (to Ni)", "isotope": "75As", "quadrupole_coupling_size_MHz": 140, "highest_NQR_line_MHz": 70.1}}}, "structure": {"cell": {"a": 6.54, "b": 13.788, "c": 5.689}, "sites": [["K", "4c", 0, 0.2073, 0.25], ["K", "4c", 0, 0.5914, 0.25], ["Ni", "4a", 0, 0, 0], ["As", "8g", 0.185, 0.8978, 0.25]], "relaxed_in": "r²SCAN+rVV10", "starting_structure": "a measured one from the Crystallography Open Database"}, "ground_state": {"method": "r²SCAN+rVV10", "program": "our DFT code", "energy_above_hull_meV_per_atom": 0, "magnetic_order": "none"}, "notes_on_the_results": {"notes": ["Among the atoms of As, Vzz lies along 2 different directions.", "By Löwdin's projections, As's p orbital along the axis of Vzz holds 1.09 electrons, and the two across it 1.47 each on average. These counts move charge from anions to cations, so they compare only between sites with like neighbours, and to about 0.03 electron. In our tests such counts followed large changes of a gradient, but not always those of about 10%.", "The remaining notes are on the crystal's structure and ground state.", "In r²SCAN+rVV10, a gap as narrow as this crystal's is often half the real one, or less."]}, "run_times": {"this_property": ["Our DFT code, r²SCAN+rVV10 single point with electric field gradients (10 atoms, 160 k-points): 19 s on 4 vCPUs (AMD EPYC).", "Our DFT code, r²SCAN+rVV10 single point (10 atoms, 160 k-points): 31 s on 4 vCPUs (AMD EPYC).", "Together these used 3.3 vCPU-minutes."]}}